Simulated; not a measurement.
{"formula": "C13H13N3O4", "space_group": "P2_1", "property": "orbital make-up of the electronic states", "method": {"name": "r²SCAN+rVV10, with Löwdin's projections of the states", "program": "our DFT code", "known_error": "In our tests on 61 crystals, our DFT code and VASP agreed within 0.05 eV on a centre and 1 point on a share nine times in ten, but another choice of orbitals often changes a share by 10 to 60% of itself, and typically moves a centre by 0.1 eV, or by 0.3 for an early metal's d and 0.7 for a metal's p."}, "notes": ["Our DFT code projects the states on free atoms' orbitals, made orthogonal by Löwdin's method, and our own script averages over energy, so counts and shares are approximate.", "A shell's centre is the mean energy of the middle 80% of its filled states, over all its element's atoms, and its marks are the means around their 10% and 90% points. Its count includes its share of the bonds, so a formally empty shell has one too.", "Energies are from the valence-band top, and states are counted down to −12 eV. A shell may have gaps between its marks, so its centre is a mean and needn't be a level. Weight in a distant band can pull a mark far out, and the centre too.", "The shares of the highest filled and the lowest empty state are means over any states that are degenerate with them. Those within 0.3 eV can differ, since a flatter band nearby can outweigh that state.", "The rest of the states lies in shells that aren't named, such as most elements' outer s, or in no orbital, as between the atoms."], "caution": "Some of these results are doubtful; see the notes after them.", "values": {"filled_shells": {"C 2p": {"electrons_per_atom": 2.7, "centre_eV": -5.42, "lower_mark_eV": -10.1, "upper_mark_eV": -1.7}, "H 1s": {"electrons_per_atom": 0.6, "centre_eV": -6.92, "lower_mark_eV": -10.4, "upper_mark_eV": -3.9}, "O 2p": {"electrons_per_atom": 4.5, "centre_eV": -4.04, "lower_mark_eV": -8.8, "upper_mark_eV": -1.7}, "N 2p": {"electrons_per_atom": 3.3, "centre_eV": -7.45, "lower_mark_eV": -9.9, "upper_mark_eV": -2.1}}, "shares_within_0.3_eV_of_the_valence_band_top_percent": {"C 2p": 58, "N 2p": 36, "O 2p": 2, "H 1s": 1, "the rest": 2}, "shares_within_0.3_eV_of_the_conduction_band_bottom_percent": {"O 2p": 42, "C 2p": 32, "N 2p": 23, "the rest": 3}, "shares_of_the_highest_filled_state_percent": {"C 2p": 56, "N 2p": 39, "O 2p": 2, "H 1s": 1, "the rest": 2}, "shares_of_the_lowest_empty_state_percent": {"O 2p": 42, "C 2p": 30, "N 2p": 24, "the rest": 3}}, "structure": {"cell": {"a": 8.508, "b": 5.974, "c": 11.729, "beta": 94.15}, "sites": [["C", "2a", 0.0207, -0.011, 0.2056], ["C", "2a", 0.0343, 0.1838, 0.6536], ["C", "2a", 0.0657, 0.3985, 0.6969], ["C", "2a", 0.1163, 0.1029, 0.5645], ["C", "2a", 0.1787, 0.5316, 0.6494], ["C", "2a", 0.2298, 0.239, 0.5201], ["C", "2a", 0.2625, 0.4533, 0.5609], ["C", "2a", 0.2753, 0.1588, 0.9052], ["C", "2a", 0.3021, 0.3668, 0.9584], ["C", "2a", 0.3702, 0.0809, 0.8227], ["C", "2a", 0.4229, 0.5, 0.9195], ["C", "2a", 0.4925, 0.2122, 0.7877], ["C", "2a", 0.4838, 0.9243, 0.1644], ["H", "2a", 0.0543, 0.5811, 0.3099], ["H", "2a", 0.0383, 0.1311, 0.918], ["H", "2a", 0.0942, 0.9378, 0.5291], ["H", "2a", 0.1174, 0.892, 0.8833], ["H", "2a", 0.1372, 0.9759, 0.0203], ["H", "2a", 0.1567, 0.3291, 0.0916], ["H", "2a", 0.2005, 0.698, 0.6832], ["H", "2a", 0.254, 0.5746, 0.0877], ["H", "2a", 0.351, 0.555, 0.5242], ["H", "2a", 0.3481, 0.9168, 0.7852], ["H", "2a", 0.392, 1.031, 0.1937], ["H", "2a", 0.4429, 0.6636, 0.9579], ["H", "2a", 0.4345, 0.6529, 0.2779], ["O", "2a", 0.019, 0.1972, 0.1902], ["O", "2a", 0.0891, 0.8505, 0.1443], ["O", "2a", 0.2989, 0.956, 0.3997], ["O", "2a", 0.4128, 0.2785, 0.3853], ["N", "2a", 0.1381, 0.0314, 0.9345], ["N", "2a", 0.2101, 0.4424, 0.0418], ["N", "2a", 0.3197, 0.152, 0.4285]], "relaxed_in": "r²SCAN+rVV10", "starting_structure": "a measured one from the Crystallography Open Database"}, "ground_state": {"method": "r²SCAN+rVV10", "program": "our DFT code", "energy_above_hull_meV_per_atom": 274, "magnetic_order": "none"}, "notes_on_the_results": {"notes": ["What a shell has below the lowest energy that is counted, as in the 2s bands of N, O and F, is left out, so its count can be short. That limit may run through a band here, so the marks and centres of C 2p and H 1s may depend on it.", "The remaining notes are on the crystal's structure and ground state.", "Its volume ends 8% smaller than in the measured structure from which it began. The calculation leaves out thermal and zero-point expansion.", "In our tests on crystals of molecules, so narrow a gap in r²SCAN+rVV10 was typically 25 to 40% narrower than HSE06's, which may itself be too narrow."]}, "run_times": {"this_property": ["Our DFT code, r²SCAN+rVV10 single point with density of states (66 atoms, 45 k-points, 350-point k-mesh for the density of states): 5.7 min on 16 vCPUs (Intel Xeon)."]}}